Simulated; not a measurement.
{"formula": "Ag3PdCl7", "space_group": "Cm", "property": "band gap", "method": {"name": "HSE06, without phonons or spin–orbit coupling, but for the values that name the coupling", "program": "dft", "known_error": "We have no test on such crystals, and in our tests on nine compounds of Pd, Pt or Ir without moments, none an oxide, fluoride or chloride, HSE06 missed the measured gap by 0.3 eV on average, either way."}, "notes": ["Coordinates of k are in the reciprocal axes of the conventional cell."], "caution": "The crystal's structure or ground state is in some doubt; see the notes after the results.", "structure": {"cell": {"a": 11.539, "b": 7.388, "c": 7.445, "beta": 123.39}, "sites": [["Ag", "2a", 0, 0, 0], ["Ag", "4b", -0.0021, 0.2919, 0.5679], ["Pd", "2a", 0.4102, 0, 0.0436], ["Cl", "2a", 0.2965, 0, 0.2293], ["Cl", "2a", 0.5352, 0, 0.8794], ["Cl", "2a", 0.8976, 0, 0.5999], ["Cl", "4b", 0.0594, 0.2694, 0.2739], ["Cl", "4b", 0.2642, 0.2255, 0.8127]], "relaxed_in": "r²SCAN+rVV10", "starting_structure": "a calculated one from the Alexandria database"}, "values": {"band_gap_eV": 1.09, "gap_type": "indirect", "valence_top_at": "Γ", "conduction_bottom_at": "zone-boundary point k = (1, 0, −0.5)", "least_direct_gap_eV": 1.23, "least_direct_gap_at": "zone-boundary point k = (1, 0, −0.5)", "band_gap_with_spin_orbit_eV": 1.05}, "ground_state": {"method": "r²SCAN+rVV10", "program": "dft", "energy_above_hull_meV_per_atom": 60, "band_gap_eV": 0.38, "magnetic_order": "none"}, "notes_on_the_results": {"notes": ["The gap with spin–orbit coupling is HSE06's, less the 0.04 eV that the coupling takes from the gap in r²SCAN on this structure.", "The remaining notes are on the crystal's structure and ground state.", "The crystal's relaxation moved far from the starting structure."]}, "run_times": {"this_property": ["HSE06 single point with band energies (11 atoms, 60 k-points, bands at 8 k-points): 70 s on 16 vCPUs (Intel Xeon).", "r²SCAN single point, 2 runs (11 atoms): 17 s (36 k-points) and 37 s (144 k-points) on 4 vCPUs (Intel Xeon).", "r²SCAN single point with band energies, 2 runs (11 atoms, 100 k-points): 21 s (bands at 53 k-points) and 31 s (bands at 140 k-points) on 16 vCPUs (Intel Xeon).", "r²SCAN+SOC single point with band energies (11 atoms, 60 k-points, with a search for the band edges over many further k-points): 47 s on 16 vCPUs (Intel Xeon).", "Together these used 49 vCPU-minutes.", "Of these, the runs added for a study of the band edges with spin–orbit coupling (methods run: r²SCAN, r²SCAN+SOC) used 30 vCPU-minutes.", "A calculation may also rest on runs that weren't added for it."]}}